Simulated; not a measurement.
{"formula": "Pb5Zr4TiO15", "space_group": "P1", "property": "surface energy and band edges", "of": {"face": "(-1 1 1)", "terminations": ["3.5 O (out of 6 O), with 4 O at 0.17 Å beneath it as cut", "2.5 O (out of 6 O), with 5 O at 1.28 Å beneath it as cut"]}, "method": {"name": "r²SCAN on a slab", "program": "dft"}, "notes": ["The cut shares one plane's atoms unevenly between the two sides, and a face that ends in a whole plane can have very different values.", "The slab's two sides differ, so its energy and stress are their means, and any pair of numbers is in the order of the terminations.", "The slab is bare and stoichiometric. A learned potential (PET-OMat) chose its cut.", "The values leave out spin–orbit coupling.", "The remaining notes are on the crystal's structure and ground state.", "In a wide-gap oxide of Ti, V, Nb, Ta, Mo or W, the gap in r²SCAN is typically 0 to 15% below the measured edge of absorption, by our tests."], "caution": "Some of these results are doubtful; see the notes after them.", "structure": {"cell": {"a": 5.825, "b": 5.89, "c": 24.029, "alpha": 83.4, "beta": 90.34, "gamma": 59.96}, "sites": [["Pb", "1a", 0, 0, 0], ["Pb", "1a", 0.0568, 0.8181, 0.2904], ["Pb", "1a", 0.1704, 0.603, 0.5921], ["Pb", "1a", 0.2829, 0.4014, 0.898], ["Pb", "1a", 0.3825, 0.2033, 0.1925], ["Pb", "1a", 0.4654, 0.0055, 0.4911], ["Pb", "1a", 0.5763, 0.8034, 0.795], ["Pb", "1a", 0.6695, 0.6128, 0.0954], ["Pb", "1a", 0.7619, 0.404, 0.3856], ["Pb", "1a", 0.8738, 0.2029, 0.6939], ["Zr", "1a", 0.0475, 0.8492, 0.1472], ["Zr", "1a", 0.146, 0.6434, 0.4446], ["Zr", "1a", 0.252, 0.4439, 0.7493], ["Zr", "1a", 0.4387, 0.0493, 0.3431], ["Zr", "1a", 0.5507, 0.8425, 0.6476], ["Zr", "1a", 0.6589, 0.6446, 0.9517], ["Zr", "1a", 0.8461, 0.2439, 0.5459], ["Zr", "1a", 0.9531, 0.0431, 0.8506], ["Ti", "1a", 0.3514, 0.2534, 0.0488], ["Ti", "1a", 0.7457, 0.4535, 0.2441], ["O", "1a", 0.0075, 0.3999, 0.0098], ["O", "1a", 0.0494, 0.4025, 0.5046], ["O", "1a", 0.0565, 0.9001, 0.5018], ["O", "1a", 0.0794, 0.7062, 0.805], ["O", "1a", 0.1003, 0.2053, 0.2906], ["O", "1a", 0.1144, 0.1938, 0.7932], ["O", "1a", 0.1838, 0.0029, 0.6066], ["O", "1a", 0.2332, 0.0059, 0.1021], ["O", "1a", 0.236, 0.4917, 0.1025], ["O", "1a", 0.2819, 0.2985, 0.4009], ["O", "1a", 0.3147, 0.7889, 0.3877], ["O", "1a", 0.3374, 0.7839, 0.8954], ["O", "1a", 0.4074, 0.5973, 0.2025], ["O", "1a", 0.4556, 0.6014, 0.708], ["O", "1a", 0.4641, 0.0968, 0.7056], ["O", "1a", 0.4781, 0.9216, 0.0047], ["O", "1a", 0.5013, 0.4023, 0.0004], ["O", "1a", 0.5312, 0.3875, 0.4886], ["O", "1a", 0.5855, 0.2047, 0.8101], ["O", "1a", 0.6295, 0.2122, 0.2991], ["O", "1a", 0.6346, 0.6964, 0.2961], ["O", "1a", 0.6763, 0.5018, 0.603], ["O", "1a", 0.712, 0.9907, 0.5895], ["O", "1a", 0.707, 1.0014, 0.0952], ["O", "1a", 0.7881, 0.8005, 0.3994], ["O", "1a", 0.8536, 0.7967, 0.9083], ["O", "1a", 0.8512, 0.2954, 0.9095], ["O", "1a", 0.8807, 0.1157, 0.2015], ["O", "1a", 0.9049, 0.5947, 0.1955], ["O", "1a", 0.9396, 0.5856, 0.6906]], "relaxed_in": "r²SCAN", "starting_structure": "a calculated one from the Materials Project", "slab": {"atoms": 300, "thickness_A": 17.6, "surface_cell": {"a": 10.15, "b": 24.07, "gamma": 98.6}}}, "values": {"mean_surface_energy_J_per_m2": null, "ionisation_energy_eV": null, "electron_affinity_eV": null}, "ground_state": {"method": "r²SCAN", "program": "dft", "energy_above_hull_meV_per_atom": 35, "magnetic_order": "none"}, "notes_on_the_results": {"notes": ["As cut, the slab has an electric field inside, from a polar cut or from charge that passes between its sides, and it wasn't relaxed. Another termination of this face needn't have one. Such a field tilts a slab's levels, and makes its energy depend on its thickness. So its figures are unreliable, and none is given as a value.", "The cut breaks 7.5 Zr–O (2.01 to 2.25 Å), 7.0 Pb–O (2.44 to 2.74 Å) and 0.8 Ti–O (2.06 Å) bonds per nm², besides 2.5 Pb–O (2.80 to 3.01 Å) contacts, for the two new faces together."], "on_the_method": {"known_error": "None applies, since it gives no value."}}, "run_times": {"this_property": ["The learned potential PET-OMat, first guess at the structure, which DFT may not use (50 atoms): 18 s on 4 vCPUs (AMD EPYC).", "The learned potential PET-OMat, screening and relaxations of candidate slabs, 11 runs: from 11 s (at most 128 atoms) to 24 min (at most 200 atoms, 20 faces) on 16 vCPUs, summing to 54 min.", "r²SCAN single point, 24 runs: from 33 s (50 atoms, 24 k-points) to 17 min (100 atoms, 100 k-points, cell with vacuum) on 16 vCPUs, summing to 2.2 h.", "r²SCAN single point, 10 runs (cell with vacuum): from 13 min (250 atoms, 20 k-points) to 40 min (300 atoms, 18 k-points) on 32 vCPUs (Intel Xeon), summing to 4.3 h.", "r²SCAN single point with band energies (50 atoms, 16 k-points, bands at 1 k-point): 48 s on 16 vCPUs (Intel Xeon).", "HSE06 single point with band energies (50 atoms, 16 k-points, bands at 4 k-points): 2.1 min on 32 vCPUs (Intel Xeon).", "Together these used 187 vCPU-hours.", "These runs were for 11 cuts of its faces together."]}}